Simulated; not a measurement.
{"material": "amorphous SiO₂/largely crystalline HfO₂ with an oxide layer of 50% Ga and 50% Sc", "family": "dipole layers between amorphous silica and largely crystalline hafnia", "design": {"dopant": "Ga", "codopant": "Sc", "share": 50}, "added_cations_1e14_per_cm2": {"Ga": 3.63, "Sc": 3.63}, "method": "Learned potentials made this structure. NEP89 quenched the two films, and PET-MAD relaxed them, and then, with every mass set to 25 u, melted the middle of the stack at 5000 K, held it at 3200 K for 4.5 ps, cooled it to 1400 K in 9 ps and then to 100 K, and relaxed it. r²SCAN at 500 eV (PAW, Γ point, dipole correction) then relaxed it for up to 12 steps, towards 0.12 eV/Å. Atoms tagged 0 stayed where the potentials put them, and those tagged 2 moved as one body. The undoped stacks' and crystalline oxides' values were calculated beforehand in the DFT code, with the same PAW files. A threshold shift is the vacuum step of a blank, which is the same stack with a layer of HfO₂, less this stack's.", "check_against_measurements": "This method missed its check: for six elements, differences between mean shifts were 0.32 V off, where 0.25 was allowed and predicting no change gives 0.44. That supports a large change's direction, and not its size. The other quantities are unchecked. No measured shift was compared for Ga. Measured with Sc alone, in other stacks: −0.05 V for a whole film of its oxide, with fixed charge taken out (Adachi et al., ECS Transactions 11(4), 157, 2007).", "limits": "There is no silicon channel, gate metal or fixed charge, and the layer was put at the interface by hand. The potentials have no explicit long-range electrostatics. PET-MAD's energies favour large dipoles more than r²SCAN's do, so it probably exaggerates differences between layers. The slab's free faces can set its gap. The melt's height is fixed by an assumed volume for each oxide, which the added thickness mostly repeats.", "note": "This is one small glass. Its step scatters from glass to glass by 0.6 to 1.2 V, depending on the layer, so only the mean of many is a prediction. A state's shares are as the DFT code divides it among the atoms, and another division would give other shares.", "zero_of_the_shifts": "The blank only adds HfO₂ to HfO₂, which should shift nothing, yet its vacuum step lies 0.26 ± 0.05 V from that of the stack with no layer, for an unknown cause. So the zero of these shifts is unsure by about that much, and those from the blank were mostly more negative than the measured ones. This layer's mean shift is negative from the blank and positive from the stack with no layer, so the calculation doesn't show which way it moves a threshold.", "threshold_shift_of_all_cells_V": {"mean": -0.052, "standard_error": 0.061, "cells": 126, "mean_from_the_stack_with_no_layer": 0.207}, "r2SCAN": {"vacuum_step_hafnia_less_silica_eV": -2.35, "slab_gap_eV": 4.115, "highest_filled_state_shares": {"O": 0.92, "Si": 0.02, "Hf": 0.01, "Sc": 0.05, "Ga": 0.01}, "lowest_empty_state_shares": {"O": 0.4, "Si": 0.0, "Hf": 0.6, "Sc": 0.01, "Ga": 0.0}, "threshold_shift_V": 0.426, "largest_force_left_eV_per_angstrom": 0.404, "dopants": {"Ga": {"effective_coordination_number": 3.79, "oxygen_bond_angstrom": 1.844, "share_of_its_oxygens_on_Si": 0.38, "share_of_its_oxygens_on_Hf": 0.38}, "Sc": {"effective_coordination_number": 4.37, "oxygen_bond_angstrom": 2.026, "share_of_its_oxygens_on_Si": 0.41, "share_of_its_oxygens_on_Hf": 0.53}}, "Si_O_Si_bridges": 43, "oxygens_on_one_Si": 11, "O_O_bonds": 0}, "structure_from_the_learned_potentials": {"cell_angstrom": [10.5, 10.5, 29.0], "elements": "O O O O O Si O Si O O O O Si O Si O Si O Si O O O O Si O Si Si Si O Si O O O Si O Si Si O Si Si O O Si O O Si O Si O O O O O O O Si Si O O O O Si O O O O O O Si O O Si O O O O Hf O Hf Hf Hf Hf O O O O O O O Hf O O O O O O Hf O Hf Hf O O O O O O Hf O O O O Hf O Hf O O O Hf O Hf O O O O Hf O O O O O Hf Hf Hf O O Hf Hf O O Hf O Hf Hf Hf O O O O O O O O O Sc Ga O Ga Sc Ga O O Ga Sc Sc", "tags": "11101000101010011001111111101001000111111101001000110011101000000100001011211122222121222121112122121111212211212121222222112212221211111211211211111111111111111111", "positions_angstrom": [[4.306, 1.782, 10.549], [2.342, 7.966, 10.247], [6.738, 4.228, 15.056], [7.817, 4.798, 8.204], [4.042, 4.741, 9.98], [1.522, 1.25, 6.453], [5.402, 3.393, 7.947], [4.64, 0.647, 6.584], [6.872, 8.287, 11.817], [2.52, 8.545, 5.633], [5.819, 5.813, 11.67], [1.077, 5.396, 6.934], [4.323, 0.465, 9.616], [9.558, 6.74, 8.165], [8.636, 4.002, 7.048], [9.563, 0.976, 9.669], [3.222, 7.313, 13.146], [3.071, 0.876, 6.339], [10.462, 2.067, 8.807], [4.405, 8.334, 12.691], [1.802, 8.009, 12.782], [7.628, 6.719, 10.044], [3.606, 0.346, 12.48], [7.118, 6.728, 11.58], [10.275, 1.646, 12.254], [1.144, 8.338, 11.322], [4.751, 9.785, 12.076], [1.106, 8.886, 6.351], [8.127, 6.304, 12.831], [4.436, 5.568, 5.952], [0.708, 10.421, 5.89], [0.74, 2.778, 10.086], [4.964, 9.688, 5.951], [10.241, 6.297, 6.746], [1.336, 2.779, 5.848], [7.423, 9.552, 12.614], [4.448, 4.979, 11.54], [8.637, 10.234, 11.841], [3.889, 2.035, 12.191], [9.92, 0.402, 11.16], [3.362, 5.893, 12.355], [9.432, 4.918, 10.171], [2.011, 4.146, 6.48], [0.682, 9.902, 11.172], [1.316, 8.785, 7.977], [4.153, 4.334, 8.432], [2.333, 2.478, 12.237], [5.995, 3.208, 6.423], [0.04, 7.7, 5.968], [4.352, 5.691, 7.573], [10.373, 7.429, 11.158], [0.518, 4.262, 12.365], [7.597, 3.036, 6.317], [9.241, 5.176, 6.079], [2.873, 10.328, 9.306], [0.886, 2.876, 11.707], [7.646, 4.374, 16.356], [9.753, 3.099, 7.789], [7.802, 9.107, 14.135], [5.626, 4.54, 5.558], [3.855, 8.33, 7.872], [4.02, 8.399, 6.242], [4.667, 7.1, 5.506], [5.421, 1.825, 5.819], [1.115, 1.322, 7.998], [5.033, 9.766, 10.472], [2.792, 3.655, 7.833], [5.012, 0.698, 8.169], [2.661, 8.774, 8.894], [3.067, 4.83, 5.438], [4.698, 3.545, 12.212], [8.626, 5.834, 9.134], [7.499, 0.159, 17.836], [4.079, 2.662, 17.953], [2.297, 1.966, 23.56], [3.981, 7.933, 17.608], [4.05, 9.353, 19.476], [5.694, 8.203, 19.58], [7.547, 8.363, 23.133], [2.295, 5.777, 22.038], [0.546, 8.364, 23.136], [0.547, 3.113, 23.136], [7.547, 6.89, 21.745], [9.254, 0.241, 19.805], [0.546, 9.615, 21.551], [2.402, 8.16, 19.726], [0.547, 1.642, 21.746], [5.798, 7.218, 23.56], [0.547, 4.365, 21.553], [5.722, 6.706, 18.136], [9.294, 9.657, 23.507], [6.12, 7.129, 16.05], [2.208, 5.5, 19.901], [9.205, 2.905, 19.422], [9.295, 1.966, 23.559], [8.527, 3.102, 16.866], [4.047, 8.363, 23.137], [7.545, 1.64, 21.745], [5.663, 1.386, 18.183], [5.796, 5.777, 22.038], [6.887, 4.906, 17.692], [2.245, 3.004, 19.586], [5.823, 5.476, 19.908], [0.049, 3.086, 14.676], [2.296, 7.216, 23.562], [9.446, 8.267, 19.524], [5.795, 0.528, 22.035], [9.296, 7.216, 23.561], [5.826, 0.203, 19.903], [0.671, 5.411, 17.739], [4.044, 4.363, 21.554], [0.65, 9.366, 19.442], [7.546, 9.614, 21.55], [2.342, 6.728, 18.288], [4.044, 9.613, 21.552], [0.607, 0.23, 17.98], [2.294, 9.658, 23.51], [2.296, 0.528, 22.036], [0.547, 6.891, 21.747], [9.296, 0.528, 22.034], [5.796, 1.967, 23.56], [5.796, 4.409, 23.512], [7.576, 7.496, 18.298], [9.29, 5.477, 19.727], [7.546, 3.112, 23.136], [4.046, 1.641, 21.747], [4.572, 1.998, 13.914], [4.046, 6.889, 21.749], [7.544, 4.364, 21.553], [2.293, 4.408, 23.513], [7.614, 4.18, 19.528], [9.296, 5.777, 22.037], [7.592, 9.242, 19.456], [5.126, 9.77, 15.392], [4.084, 0.15, 17.973], [2.343, 1.471, 18.029], [4.071, 4.042, 19.424], [9.296, 4.406, 23.509], [2.34, 0.246, 19.878], [9.423, 1.32, 17.956], [5.797, 9.658, 23.509], [0.522, 4.083, 19.423], [9.514, 7.024, 17.815], [4.046, 3.112, 23.137], [5.947, 1.584, 16.133], [6.032, 2.904, 19.483], [9.286, 0.706, 15.911], [8.846, 5.483, 16.084], [0.571, 2.738, 17.7], [9.032, 8.025, 16.201], [7.682, 1.563, 14.066], [3.981, 5.442, 17.996], [0.802, 7.988, 17.826], [7.398, 0.026, 15.613], [9.494, 1.727, 14.303], [3.333, 7.174, 14.763], [6.203, 2.6, 14.465], [9.882, 5.698, 11.844], [4.124, 0.81, 15.286], [6.1, 10.464, 12.714], [2.594, 1.233, 16.076], [4.544, 8.092, 15.726], [10.429, 4.008, 16.266], [7.868, 7.19, 14.926]]}, "structure_after_r2SCAN": {"cell_angstrom": [10.5, 10.5, 29.0], "elements": "O O O O O Si O Si O O O O Si O Si O Si O Si O O O O Si O Si Si Si O Si O O O Si O Si Si O Si Si O O Si O O Si O Si O O O O O O O Si Si O O O O Si O O O O O O Si O O Si O O O O Hf O Hf Hf Hf Hf O O O O O O O Hf O O O O O O Hf O Hf Hf O O O O O O Hf O O O O Hf O Hf O O O Hf O Hf O O O O Hf O O O O O Hf Hf Hf O O Hf Hf O O Hf O Hf Hf Hf O O O O O O O O O Sc Ga O Ga Sc Ga O O Ga Sc Sc", "tags": "11101000101010011001111111101001000111111101001000110011101000000100001011211122222121222121112122121111212211212121222222112212221211111211211211111111111111111111", "positions_angstrom": [[4.43, 1.64, 10.653], [2.374, 7.935, 10.237], [7.043, 4.035, 14.793], [7.817, 4.798, 8.204], [3.995, 4.745, 9.964], [1.522, 1.25, 6.453], [5.402, 3.393, 7.947], [4.64, 0.647, 6.584], [6.866, 8.214, 11.779], [2.52, 8.545, 5.633], [5.798, 5.795, 11.638], [1.077, 5.396, 6.934], [4.35, 0.405, 9.611], [9.558, 6.74, 8.165], [8.636, 4.002, 7.048], [9.555, 0.96, 9.611], [3.229, 7.282, 13.128], [3.071, 0.876, 6.339], [10.462, 2.067, 8.807], [4.472, 8.226, 12.679], [1.846, 8.058, 12.786], [7.602, 6.709, 9.995], [3.701, 0.191, 12.687], [7.121, 6.664, 11.527], [10.326, 1.552, 12.158], [1.183, 8.31, 11.308], [4.841, 9.664, 12.059], [1.106, 8.886, 6.351], [8.175, 6.205, 12.714], [4.436, 5.568, 5.952], [0.708, 10.421, 5.89], [0.775, 2.751, 10.071], [4.964, 9.688, 5.951], [10.241, 6.297, 6.746], [1.336, 2.779, 5.848], [7.514, 9.473, 12.511], [4.408, 5.006, 11.503], [8.692, 10.098, 11.657], [3.985, 2.042, 12.213], [9.961, 0.334, 11.051], [3.295, 5.894, 12.295], [9.435, 4.903, 10.155], [2.011, 4.146, 6.48], [0.741, 9.865, 11.089], [1.316, 8.785, 7.977], [4.153, 4.334, 8.432], [2.378, 2.263, 12.213], [5.995, 3.208, 6.423], [0.04, 7.7, 5.968], [4.352, 5.691, 7.573], [10.412, 7.393, 11.186], [0.627, 4.186, 12.328], [7.597, 3.036, 6.317], [9.241, 5.176, 6.079], [2.875, 10.331, 9.32], [0.961, 2.781, 11.684], [7.96, 4.201, 16.08], [9.753, 3.099, 7.789], [7.97, 8.979, 13.981], [5.626, 4.54, 5.558], [3.855, 8.33, 7.872], [4.02, 8.399, 6.242], [4.667, 7.1, 5.506], [5.421, 1.825, 5.819], [1.115, 1.322, 7.998], [4.99, 9.653, 10.45], [2.792, 3.655, 7.833], [5.012, 0.698, 8.169], [2.661, 8.774, 8.894], [3.067, 4.83, 5.438], [4.607, 3.589, 12.174], [8.626, 5.834, 9.134], [7.777, -0.089, 17.608], [4.347, 2.459, 17.627], [2.593, 1.708, 23.273], [4.26, 7.751, 17.407], [4.328, 9.13, 19.197], [5.985, 7.975, 19.331], [7.843, 8.106, 22.846], [2.592, 5.52, 21.75], [0.843, 8.107, 22.848], [0.843, 2.856, 22.848], [7.843, 6.633, 21.458], [9.553, 0.004, 19.544], [0.842, 9.358, 21.264], [2.679, 7.922, 19.481], [0.844, 1.385, 21.458], [6.094, 6.961, 23.272], [0.843, 4.108, 21.265], [6.011, 6.503, 17.89], [9.591, 9.4, 23.219], [6.333, 7.017, 15.807], [2.501, 5.261, 19.619], [9.501, 2.675, 19.178], [9.592, 1.708, 23.272], [8.872, 2.973, 16.636], [4.344, 8.106, 22.849], [7.842, 1.383, 21.458], [5.91, 1.165, 17.901], [6.092, 5.52, 21.75], [7.195, 4.738, 17.408], [2.543, 2.769, 19.294], [6.118, 5.246, 19.627], [0.408, 2.774, 14.499], [2.592, 6.959, 23.274], [9.742, 8.041, 19.241], [6.092, 0.27, 21.747], [9.593, 6.959, 23.273], [6.097, -0.034, 19.629], [0.953, 5.212, 17.48], [4.341, 4.106, 21.267], [0.943, 9.145, 19.158], [7.842, 9.357, 21.262], [2.623, 6.518, 18.032], [4.341, 9.356, 21.265], [0.884, 0.023, 17.712], [2.59, 9.401, 23.222], [2.592, 0.271, 21.748], [0.843, 6.634, 21.459], [9.593, 0.271, 21.747], [6.092, 1.71, 23.273], [6.092, 4.152, 23.224], [7.866, 7.278, 18.026], [9.574, 5.243, 19.456], [7.842, 2.855, 22.848], [4.343, 1.384, 21.459], [4.778, 1.956, 13.785], [4.342, 6.632, 21.462], [7.84, 4.107, 21.265], [2.59, 4.151, 23.225], [7.914, 3.951, 19.232], [9.593, 5.52, 21.749], [7.873, 9.008, 19.183], [5.251, 9.673, 15.14], [4.341, -0.064, 17.7], [2.627, 1.234, 17.698], [4.361, 3.812, 19.119], [9.592, 4.149, 23.221], [2.626, 0.009, 19.597], [9.713, 1.111, 17.71], [6.093, 9.401, 23.221], [0.825, 3.844, 19.139], [9.816, 6.826, 17.535], [4.343, 2.855, 22.849], [6.436, 1.465, 15.982], [6.316, 2.693, 19.174], [9.532, 0.52, 15.707], [9.142, 5.315, 15.764], [0.856, 2.536, 17.427], [9.31, 7.867, 15.969], [7.929, 1.358, 13.828], [4.27, 5.24, 17.722], [1.107, 7.79, 17.546], [7.65, -0.136, 15.464], [9.722, 1.536, 14.124], [3.395, 7.098, 14.731], [6.468, 2.378, 14.331], [9.969, 5.622, 11.81], [4.043, 0.466, 14.647], [6.196, 10.394, 12.611], [2.753, 0.925, 15.756], [4.756, 7.986, 15.551], [10.755, 3.831, 15.989], [8.087, 7.048, 14.738]]}, "run_times": ["melt and quench of 2 cells with the learned potential PET-MAD, 64 runs (164 atoms): 2,582 to 6,351 s each on 4 vCPUs (AMD EPYC, Intel Xeon).", "r²SCAN relaxation, 127 runs (164 atoms): 113 to 1,102 s each on 16 vCPUs (AMD EPYC, Intel Xeon).", "HSE06 single point, 4 runs (164 atoms): 692 to 893 s each on 16 vCPUs (AMD EPYC, Intel Xeon)."]}